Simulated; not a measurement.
{"formula": "TeO2", "space_group": "P4_12_12", "property": "Bader charges", "method": {"name": "r²SCAN, with Bader's analysis of the density", "program": "our DFT code", "known_error": "In our tests on over 100 crystals, our DFT code's and VASP's mean charges of an element differed by 0.01 e in the median, and by about 0.3 e at most, in perchlorates, where our DFT code's match a calculation with all the electrons."}, "notes": ["A Bader charge is not an oxidation state: in a salt it's usually smaller, and in an alloy it also counts how the atoms share the space.", "Our own script averages the atoms' charges, and gives any maximum of the density on a bond between two like atoms of a non-metal or metalloid to those atoms.", "The values leave out spin–orbit coupling.", "The remaining notes are on the crystal's structure and ground state.", "The gap in r²SCAN is typically 20 to 30% too narrow, by our tests."], "structure": {"cell": {"a": 4.845, "c": 7.7}, "sites": [["Te", "4a", 0.0299, 0.0299, 0], ["O", "8b", 0.1392, 0.2618, 0.1841]], "relaxed_in": "r²SCAN", "starting_structure": "a measured one from the Crystallography Open Database"}, "values": {"mean_charges_e": {"Te": 2.47, "O": -1.24}, "mean_basin_volumes_Å3": {"Te": 16.6, "O": 14.3}}, "ground_state": {"method": "r²SCAN", "program": "our DFT code", "energy_above_hull_meV_per_atom": 0, "magnetic_order": "none"}, "run_times": {"this_property": ["Our DFT code, r²SCAN single point with Bader charges (12 atoms, 216 k-points): 13 s on 4 vCPUs (AMD EPYC)."]}}